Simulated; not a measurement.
{"formula": "GaPO4·H2O", "space_group": "C2/c", "property": "electric field gradients and quadrupole couplings", "method": {"name": "r²SCAN", "program": "dft", "known_error": "In our tests on 74 crystals, 83 quadrupole couplings of various elements lay typically 10% from the measured ones, and within 25% four times in five, though small ones can be far off."}, "notes": ["The gradients are for atoms at rest. Vzz is the tensor's principal value of largest size. A coupling is the size of eQVzz/h, for the isotope's tabulated quadrupole moment Q (Stone, IAEA, INDC(NDS)-0833, 2021). A site's number counts its element's sites in the structure's order.", "Our tests had no ²H. Where water or a CH₃, NH₃ or NH₄ group turns, a measured coupling is an average, and can be far smaller.", "The remaining notes are on the crystal's structure and ground state.", "The gap in r²SCAN is typically 20 to 30% too narrow, by our tests."], "caution": "Some of these results are doubtful; see the notes after them.", "structure": {"cell": {"a": 6.618, "b": 7.661, "c": 7.25, "beta": 114.6}, "sites": [["Ga", "4c", 0.25, 0.25, 0], ["H", "8f", 0.0915, 0.0412, 0.7003], ["P", "4e", 0, 0.4187, 0.25], ["O", "4e", 0, 0.8819, 0.25], ["O", "8f", 0.0271, 0.306, 0.0887], ["O", "8f", 0.2095, 0.4647, 0.8479]], "relaxed_in": "r²SCAN", "starting_structure": "a guess, made by putting other elements into another crystal's structure, and relaxing or resizing it with learned potentials"}, "values": {"sites": {"Ga": {"Vzz_1e21_V_per_m2": 11.1, "asymmetry": 0.29, "Vzz_axis": "at 86° to its shortest bond (to O)", "isotope": "69Ga", "quadrupole_coupling_size_MHz": 45.9, "highest_NQR_line_MHz": 23.3}, "H": {"Vzz_1e21_V_per_m2": 2.32, "asymmetry": 0.06, "isotope": "2H", "quadrupole_coupling_size_MHz": 0.16, "highest_NQR_line_MHz": 0.123}, "P": {"Vzz_1e21_V_per_m2": -1.31, "asymmetry": 0.78}, "O1": {"Vzz_1e21_V_per_m2": 7.54, "asymmetry": 0.87, "isotope": "17O", "quadrupole_coupling_size_MHz": 4.67, "highest_NQR_line_MHz": 1.26}, "O2": {"Vzz_1e21_V_per_m2": 11.1, "asymmetry": 0.36, "isotope": "17O", "quadrupole_coupling_size_MHz": 6.84, "highest_NQR_line_MHz": 2.0}, "O3": {"Vzz_1e21_V_per_m2": 9.57, "asymmetry": 0.73, "isotope": "17O", "quadrupole_coupling_size_MHz": 5.92, "highest_NQR_line_MHz": 1.64}}}, "ground_state": {"method": "r²SCAN", "program": "dft", "energy_above_hull_meV_per_atom": 0, "magnetic_order": "none"}, "notes_on_the_results": {"notes": ["By Löwdin's projections, Ga's p orbital along the axis of Vzz holds 0.38 electrons, and the two across it 0.42 each on average. These counts move charge from anions to cations, so they compare only between sites with like neighbours, and to about 0.03 electron. In our tests an imbalance of under 0.2 electron followed the gradient poorly.", "Where the asymmetry is near 1, Vzz's sign and axis say little."]}, "run_times": {"this_property": ["r²SCAN single point with electric field gradients (18 atoms, 240 k-points): 8 s on 16 vCPUs (Intel Xeon).", "r²SCAN single point (18 atoms, 240 k-points): 12 s on 16 vCPUs (Intel Xeon).", "Together these used 5.3 vCPU-minutes."]}}